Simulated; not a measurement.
{"formula": "Fe3CoAl4", "space_group": "P4/mmm", "property": "magnetic moments under pressure", "method": {"name": "r²SCAN, from cells of slightly less and more volume with the shape and atoms relaxed, at 0 K", "program": "dft", "known_error": "In our tests of r²SCAN on three strongly magnetic metals, the net moment's fall with pressure was within 12% of the measured one in two of them, but three times too small in YFe₂, and in 29 crystals whose d ln m/d ln V was 1 or more, another meta-GGA found no magnetic order in half, and typically differed by a factor of two in the rest."}, "notes": ["The remaining notes are on the crystal's structure and ground state.", "r²SCAN puts the magnetic metals Cr, Fe and Co too low in energy beside many of their compounds, so one that has been made can seem unstable, most of all where that element is among its competing phases.", "r²SCAN can give a metal moments that are too large, or that the real one lacks, and can choose the wrong order."], "caution": "The crystal's structure or ground state is in some doubt; see the notes after the results.", "structure": {"cell": {"a": 2.761, "c": 12.864}, "sites": [["Fe", "1a", 0, 0, 0], ["Fe", "2g", 0, 0, 0.2579], ["Co", "1b", 0, 0, 0.5], ["Al", "2h", 0.5, 0.5, 0.1291], ["Al", "2h", 0.5, 0.5, 0.3861]], "relaxed_in": "r²SCAN", "starting_structure": "a calculated one from the Alexandria database"}, "values": {"log_moment_slope_with_log_volume": 1.51, "hydrostatic_bulk_modulus_GPa": 144}, "ground_state": {"method": "r²SCAN", "program": "dft", "energy_above_hull_meV_per_atom": 15, "magnetic_order": "antiferromagnetic"}, "notes_on_the_results": {"notes": ["With 2% less and more volume (steps of 0.02 in ln V), and the shape and atoms relaxed, in the same magnetic order, the pressure changes by +3.00 and −2.74 GPa, which is a bulk modulus of 144 GPa. Each 1% of volume changes a by 0.28% and c by 0.44%.", "The integral of the spin density's size, which is 0.99 μB per atom, changes by −2.99% when squeezed and by +3.03% when stretched, so d ln m/d ln V is 1.51.", "The remaining notes are on the crystal's structure and ground state.", "Against the structure on which the magnetic orders were first compared, the lowest one's relaxation strains the crystal by up to 6.5% and shifts atoms by up to 0.07 Å."]}, "run_times": {"this_property": ["r²SCAN relaxation in a fixed cell, 5 runs (16 atoms, 486 k-points, spin-polarised): from 12 s (1 step) to 26 s (4 steps) on 16 vCPUs (AMD EPYC), summing to 87 s."]}}